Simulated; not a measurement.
{"formula": "SrCa3Te4", "space_group": "Cmmm", "property": "point defect", "of": {"defect": "Sr vacancy"}, "method": {"name": "r²SCAN+rVV10 supercell at one k-point, searched from several starting structures in PBEsol, corrected for its size, and set against HSE06's band edges", "program": "VASP 6.6.1, with our DFT code for the band edges and the permittivity, and pydefect 0.10.1 for the correction", "known_error": "This sort of defect wasn't checked systematically, but donors' levels deeper than 0.1 eV were 0.4 eV from measured ones on average, and anion vacancies' 0.6 eV, and localised holes were up to 0.8 eV too deep; formation energies were 0.5 eV off for Schottky and Frenkel pairs, nearly all in halides, and a like calculation of neutral oxygen vacancies was 0.8 eV off."}, "notes": ["Charges from +4 to −2 were calculated, in a supercell of 48 atoms whose images lie 12.0 Å apart. There, at one mean-value k-point, away from Γ, VASP relaxed 49 defect structures with PBEsol, and then, with r²SCAN+rVV10, the best at each charge that the defect held. A relaxation stops, often at its first step in the second functional, once it is predicted to gain under 4 meV more in the first or 8 meV in the second, and that gain is counted. One that runs out of steps may have up to 50 meV left. The size correction (after Kumagai and Oba) uses a static permittivity of 11.2.", "At a charge of 0 or above, the vacancy's holes can bond the anions around it in many ways. So further starting structures brought those anions together, or moved one towards the empty site. The most promising new structures, if any, were also relaxed in r²SCAN+rVV10, and count where it finds them clearly lower. A still lower one isn't ruled out.", "The remaining notes are on the crystal's structure and ground state.", "The gap in r²SCAN+rVV10 is typically 20 to 30% too narrow, by our tests.", "With spin–orbit coupling a gap in r²SCAN+rVV10 is usually too narrow, so it needn't be nearer the real one than the gap without."], "caution": "Some of these results are doubtful; see the notes after them.", "values": {"host_band_gap_eV": 2.31, "stable_charges": null, "transition_levels": [{"charges": "0/-1", "above_valence_band_eV": null, "below_conduction_band_eV": null}, {"charges": "-1/-2", "above_valence_band_eV": 0.57, "below_conduction_band_eV": 1.74, "kind": "hole localised at the defect"}], "formation_energy_with_fermi_level_at_valence_band_top_eV": {"+2": 1.52, "0": null, "-1": 2.51, "-2": 3.08}, "formation_energy_with_fermi_level_in_mid_gap_eV": 0.77, "growth_for_these_energies": {"favours_the_defect": "most", "chemical_potentials_from_elements_at_0_K_eV": {"Sr": -4.08}, "in_equilibrium_with": ["the phases into which the crystal would decompose, in its place", "elemental Te", "solid SrTe from the Materials Project"]}, "opposite_growth": {"chemical_potentials_from_elements_at_0_K_eV": {"Sr": -0.23}, "in_equilibrium_with": ["the phases into which the crystal would decompose, in its place", "elemental Ca", "solid CaTe from the Materials Project", "solid SrTe from the Materials Project"], "adds_to_formation_energy_eV": 3.85}, "unpaired_electrons": {"-1": 1, "-2": 0}}, "structure": {"cell": {"a": 9.095, "b": 12.858, "c": 4.545}, "sites": [["Sr", "2a", 0, 0, 0], ["Ca", "2b", 0.5, 0, 0], ["Ca", "4f", 0.25, 0.25, 0.5], ["Te", "4h", 0.2586, 0, 0.5], ["Te", "4i", 0, 0.2543, 0]], "relaxed_in": "r²SCAN+rVV10", "starting_structure": "a calculated one from the Alexandria database"}, "ground_state": {"method": "r²SCAN+rVV10", "program": "our DFT code", "energy_above_hull_meV_per_atom": 9, "magnetic_order": "none"}, "notes_on_the_results": {"notes": ["Aligned by the mean electrostatic potential, HSE06's valence-band top lies 0.24 eV below r²SCAN+rVV10's, and its conduction-band bottom 0.16 eV above r²SCAN+rVV10's, whose gap is 1.91 eV with the supercell's settings. These values leave out spin–orbit coupling, which narrows the ground state's gap by 0.27 eV. Unless it is said below, a deep level stays put while those edges move, so its depth changes by that edge's shift.", "The level (0/−1) isn't given: a further hole may well be held like the one before it, but this method can't show how deeply. At the level (−1/−2) the hole is localised on a single Te (one with 5 Ca neighbours). Its energy is taken from the orbital that it empties, in the distorted cell with that orbital filled, since r²SCAN would spread it out, and moves with the valence-band top from r²SCAN to HSE06.", "At a charge of −2, its 6 nearest Te (at first 3.27 Å away) move by under 0.05 Å on average. At a charge of +2, one Te atom nearby moves 2.7 Å, into the empty site, and then has 4 Te at 3.01 to 3.17 Å. At a charge of −1 the defect has the localised hole. 57% of its orbital is on one Te. The Te's 5 bonds to Ca, of 3.16 Å, lengthen by between 0.08 and 0.24 Å.", "These energies put the crystal 9 meV per atom above its competing phases of other formulas, which is within the functional's error, so it is taken as level with them, which narrows the chemical potentials' range or fixes them.", "The following capture's numbers are only for information, and aren't settled, since the energy of one of its two charges isn't. At a charge of +2 the defect can capture an electron from the conduction-band bottom, which frees 1.50 eV. The atoms then move, by 6.8 amu^½ Å in mass-weighted distance, and give 0.72 eV to phonons, so the emission peaks at 0.78 eV. Of that relaxation, 0.12 eV is the correction for the cell's size, mostly for the ions' polarisation beyond it. The motion and its forces are only those within the cell. By the forces that set off that motion, the phonons' mean energy is 11 meV, and so the Huang–Rhys factor is 63. That makes the band 0.21 eV wide at half its height in the cold, and 0.46 eV at 300 K. The two states' parabolas cross 0.21 eV up, which is the classical barrier to capture without light. Any error in HSE06's gap passes into these energies. This capture is at the level (+2/+1), 0.82 eV above the valence-band top and 1.50 eV below the conduction-band bottom. That isn't among the levels above, since the state at a charge of +1 misses being stable by 0.49 eV where it comes nearest. In that state, with one unpaired electron and 74% of the atoms' spin on two Te, one Te atom nearby moves 2.3 Å towards the site, and then has 4 Te at 3.08 to 3.51 Å.", "These further numbers aren't settled. A state at a charge of 0 isn't counted, since this method can't put a further, loosely held hole on the same footing as the trapped first one. If it is counted, then by r²SCAN+rVV10's own states, at +4, +3, +2, +1, 0, −1 and −2, without the trapped one, the metastable (0/−1) lies 0.23 eV above the valence-band top, and (+2/−2) lies 0.39 eV above the valence-band top. A carrier in a wide orbital is counted from its band edge there, and moves with it from r²SCAN to HSE06. The energy of so spread a hole depends on the cell. At its one k-point, the perfect crystal's highest filled level lies 0.29 eV below the valence-band top.", "Whether a charge more positive than 0 is stable isn't known, since that turns on an energy that this method can't give.", "These numbers aren't settled, and are only for information. The charges that came out stable are +2, −1 and −2. With the Fermi level at the valence-band top, the formation energy came out at 2.42 eV at a charge of +4, 1.88 eV at +3, 2.33 eV at +1 and 2.46 eV or less at 0. A bound isn't a run's energy, but that of the next charge with a weakly bound carrier added. Counted from the valence-band top, the runs put the level (+2/−1) at 0.33 eV.", "With the Fermi level less than 0.77 eV below the conduction-band bottom its energy is below zero, so it would form until it had pushed the Fermi level back.", "At a charge of +2 it has in effect become Te on Sr's site beside a vacancy of Te. No barrier to that change was calculated, so a plain vacancy may persist, with other levels. Only the nearest neighbours are listed, so longer bonds may be left out."]}, "run_times": {"this_property": ["Our DFT code, r²SCAN single point, 2 runs (8 atoms): 9 s (32 k-points) and 18 s (128 k-points) on 4 vCPUs (AMD EPYC).", "Our DFT code, r²SCAN single point with band energies, 2 runs (8 atoms, 32 k-points): 10 s (bands at 15 k-points) and 16 s (bands at 63 k-points) on 4 vCPUs (AMD EPYC).", "Our DFT code, HSE06 single point with band energies (8 atoms, 45 k-points, bands at 1 k-point): 47 s on 16 vCPUs (Intel Xeon).", "Our DFT code, r²SCAN single point with band energies (8 atoms, 105 k-points, bands at 4 k-points): 10 s on 4 vCPUs (Intel Xeon).", "Our DFT code, r²SCAN DFPT Γ-point phonons, permittivity and Born charges with their ground state (8 atoms, 54 k-points, further k-points of its own for the field's response): 1.9 min on 16 vCPUs (Intel Xeon).", "pydefect, finite-size charge corrections, 55 runs: 1 to 4 s each on 4 vCPUs, summing to 2.4 min.", "Its runs, timed or not, include those on the perfect crystal, and any on an element, but not those behind its hull of competing phases."]}}